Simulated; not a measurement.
{"formula": "Ca4O3(OH)2", "space_group": "P-3m1", "property": "lattice thermal conductivity", "of": {"temperature_K": 300}, "method": {"name": "harmonic phonons by finite displacements in r²SCAN+rVV10", "program": "Our DFT code for the forces and phonopy 4.13 for the interpolation, with our own scripts for the force constants and sums", "known_error": "In our tests of r²SCAN, 11 of 136 crystals with a measured structure had an imaginary mode, and in 7 crystals whose lowest mode was at 20i to 73i cm⁻¹, VASP's lay within 9 cm⁻¹ of it."}, "notes": ["Wavevectors q are in the reciprocal axes of the conventional cell.", "The remaining notes are on the crystal's structure and ground state.", "The gap in r²SCAN+rVV10 is typically 20 to 30% too narrow, by our tests."], "caution": "Some of these results are doubtful; see the notes after them.", "values": {"conductivity_W_per_m_K": null}, "structure": {"cell": {"a": 3.429, "c": 13.079}, "sites": [["Ca", "2c", 0, 0, 0.3146], ["Ca", "2d", "1/3", "2/3", 0.1046], ["O", "1a", 0, 0, 0], ["O", "2d", "1/3", "2/3", 0.4058], ["O", "2d", "1/3", "2/3", 0.7907], ["H", "2d", "1/3", "2/3", 0.4795]], "relaxed_in": "r²SCAN+rVV10", "starting_structure": "a calculated one, made by putting other elements into a structure from the Materials Project or the Crystallography Open Database and relaxing it with the learned potential PET-OMat"}, "ground_state": {"method": "r²SCAN+rVV10", "program": "our DFT code", "energy_above_hull_meV_per_atom": 11, "magnetic_order": "none"}, "notes_on_the_results": {"notes": ["No conductivity was calculated, since the Boltzmann equation needs every phonon to be real.", "There are imaginary modes at 4 of the 8 wavevectors that were calculated. The lowest calculated mode is 184i cm⁻¹ at q = (1/4, 1/4, 1/2). It has 91% of its kinetic energy on H, and moves the atoms mostly perpendicular to c. H moves furthest. So the crystal would distort at 0 K, unless zero-point motion prevents it. Heat can make such a structure stable, which harmonic phonons can't show."]}, "run_times": {"this_property": ["Our DFT code, r²SCAN+rVV10 single point, 13 runs (11 atoms, 96 k-points): 10 to 21 s each on 4 vCPUs (Intel Xeon), summing to 3.5 min.", "Our DFT code, r²SCAN+rVV10 single point, 71 runs: from 7 s (22 atoms, 48 k-points) to 25 s (44 atoms, 24 k-points) on 16 vCPUs, summing to 17 min.", "Our DFT code, r²SCAN DFPT permittivity and Born charges with their ground state (11 atoms, 98 k-points, further k-points of its own for the field's response): 6 s on 16 vCPUs (Intel Xeon).", "phonopy, phonon spectrum and thermal properties from given force constants (11 atoms): 5 s on 4 vCPUs (AMD EPYC).", "phonopy, phonon density of states from given force constants (11 atoms): 3 s on 4 vCPUs (AMD EPYC).", "Together these used 4.8 vCPU-hours."]}}